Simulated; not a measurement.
{"formula": "Cs2SbAs", "space_group": "Imm2", "property": "relaxed structure and formation energy", "method": {"name": "r²SCAN+rVV10", "program": "dft"}, "notes": ["A learned potential took the relaxation's first steps, and DFT finished it. No distortion of lower symmetry was looked for, except any that an order of spins or orbitals brings, so the crystal may be unstable against one.", "The values with spin–orbit coupling rest on a further run, with no atom moved. All the others leave it out.", "The hull is built from a list of measured and predicted phases of these elements, in the same method. Most of those were relaxed by a learned potential and then loosely by DFT, which in a few left the potential's cell as it was.", "The formation energy is relative to bcc Cs, rhombohedral Sb and grey As.", "Our list of phases has no other structure of this formula, so none was compared."], "caution": "Some of these results are doubtful; see the notes after them.", "values": {"formation_energy_eV_per_atom": -0.564, "energy_above_hull_meV_per_atom": 58, "cohesive_energy_eV_per_atom": 2.42, "band_gap_eV": 0.11, "gap_is_direct": false, "least_direct_gap_eV": 0.31, "density_g_per_cm3": 4.73, "volume_Å3_per_atom": 40.61, "magnetic_order": "none", "formation_energy_with_spin_orbit_eV_per_atom": -0.566, "band_gap_with_spin_orbit_eV": 0.07, "least_direct_gap_with_spin_orbit_eV": 0.31, "dimensions_of_bonding": 3, "is_polar": true, "nearest_neighbours_Å": {"Sb–As": 2.69, "Cs–As": 3.64}, "neighbours": {"Cs": "3 As (2 at 3.64 and 1 at 3.67 Å) [CsAs₃, with angles of 68 and 141°]", "Sb": "2 As at 2.69 Å (99° apart)", "As": "2 Sb at 2.69 Å (99° apart) and 6 Cs (4 at 3.64 and 2 at 3.67 Å)"}, "shortest_distances_of_other_pairs_Å": {"Cs–Sb": 3.93}, "lowest_mixture_of_other_formulas": [{"formula": "CsAs", "space_group": "P2_1/c", "share_of_atoms": 0.5, "formation_energy_eV_per_atom": -0.622, "structure_is_by_analogy": true}, {"formula": "CsSb", "space_group": "P2_1/c", "share_of_atoms": 0.5, "formation_energy_eV_per_atom": -0.623, "structure_is_from": "the Materials Project"}], "energy_above_that_mixture_meV_per_atom": 58}, "structure": {"cell": {"a": 4.096, "b": 11.044, "c": 7.182}, "sites": [["Cs", "4d", 0, 0.1969, 0], ["Sb", "2a", 0, 0, 0.466], ["As", "2b", 0, 0.5, 0.2095]], "relaxed_in": "r²SCAN+rVV10", "before_relaxation": {"source": "a calculated one from the Alexandria database", "space_group": "Imm2", "cell": {"a": 4.376, "b": 11.045, "c": 7.316}, "sites": [["Cs", "4d", 0, 0.1948, 0], ["Sb", "2a", 0, 0, 0.4857], ["As", "2b", 0, 0.5, 0.2105]]}}, "notes_on_the_results": {"notes": ["With a gap as narrow as this crystal's, r²SCAN+rVV10 can put the wrong valley lowest, as it does in Ge.", "The CsAs in the mixture lies 24 meV per atom below a measured form, which is in space group P-62m (COD 7222736).", "No moments survive from a start with parallel spins.", "The band gap is indirect, from a point near k = (0.13, 0, 0) to a point near k = (0, 0, 0.44). The least direct gap lies at a point near k = (0, 0, 0.37). Here k is in the reciprocal axes of the conventional cell.", "Spin–orbit coupling changes the gap by at most a third, and on average narrows the direct gaps by under a third of the least one, so the bands are taken not to be inverted by it.", "In r²SCAN+rVV10, a gap as narrow as this crystal's is often half the real one, or less."], "on_the_method": {"known_error": "On compounds with a large volume per atom in our tests, it missed measured formation enthalpies by 0.06 eV per atom and volumes by 1.7% on average. Its competing phases and elements may have used any of our builds. Put on one zero, their energies agreed within 0.13 meV per atom in nine of ten, but about one magnetic run in fifty ended in another state."}}, "run_times": {"relaxation_and_ground_state": ["The learned potential PET-MAD, first guess at the structure, which DFT may not use (4 atoms): 15 s on 4 vCPUs (AMD EPYC).", "r²SCAN+rVV10 single point, 4 runs (4 atoms): from 5 s (72 k-points, light settings) to 14 s (48 k-points, spin-polarised) on 4 vCPUs (Intel Xeon), summing to 36 s.", "r²SCAN+rVV10 relaxation, 2 runs (4 atoms, 288 k-points): 13 s (5 steps) and 23 s (9 steps) on 16 vCPUs (Intel Xeon).", "r²SCAN+rVV10 relaxation (4 atoms, 135 k-points, 5 steps): 18 s on 4 vCPUs (Intel Xeon).", "r²SCAN+rVV10 single point with band energies, 3 runs (4 atoms, 135 k-points): from 8 s (bands at 16 k-points) to 25 s (bands at 150 k-points) on 4 vCPUs (Intel Xeon), summing to 43 s.", "r²SCAN+rVV10+SOC single point with band energies (4 atoms, 72 k-points, bands at 12 k-points): 21 s on 4 vCPUs (Intel Xeon).", "r²SCAN+rVV10+SOC single point with band energies (4 atoms, 72 k-points, with a search for the band edges over many further k-points): 12 s on 16 vCPUs (Intel Xeon).", "Together these used 22 vCPU-minutes."]}}